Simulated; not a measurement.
{"formula": "Fr2Rb2CuO2", "space_group": "C2/m", "property": "optical response and colour of a metal", "method": {"name": "r²SCAN+rVV10", "program": "dft", "known_error": "In our tests on 21 metals, its reflectance near 633 nm missed the measured one by 4 percentage points in the median, but by 19 to 28 in copper, TiN and AuAl₂, and in an earlier test by 38 in VN."}, "notes": ["The spectrum is that of independent particles, without local fields or spin–orbit coupling. The free electrons' damping isn't calculated, but taken as 0.1 eV. The transitions between bands are smeared by 0.1 eV, and their lifetimes, which would smooth peaks and dips, are left out.", "A reflectance is a flat surface's at normal incidence, and the colour is that of its mirror reflection in daylight. They and ε are means over polarisations. The film is free-standing and has that mean ε, and the sunlight is AM1.5G. The sphere is far smaller than the wavelength, and a value for a range is a mean over photon energy. The dip is the lowest clear local minimum from 390 to 750 nm, and its place is only rough.", "Local fields would change ε most for light polarised perpendicular to its layers.", "The lowest plasmon is taken as the first energy at which ε₁ rises through zero with an ε₂ under 2, or under 5 if that zero is sharp. The strongest peak of energy loss can lie far higher.", "The remaining notes are on the crystal's structure and ground state.", "Nearly all the compounds of Fr from which the hull is built are copies of like elements' compounds, so a missing competing phase is likelier than usual.", "r²SCAN binds monovalent Cu in oxides too weakly against divalent Cu and the metal, by about 0.1 eV for each Cu atom in our test against measurement. So it makes Cu₂O unstable against CuO and Cu, though the real one is stable."], "values": {"unscreened_plasma_energy_of_free_electrons_eV": 1.49, "least_unscreened_plasma_energy_over_polarisations_eV": 0.26, "polarisation_of_plasmon_and_onset": "in the direction in which the crystal conducts best", "lowest_plasmon_eV": 1.11, "interband_onset_eV": 2.94, "width_of_clear_window_above_plasmon_eV": 1.84, "reflectance_percent": {"450 nm": 8, "550 nm": 6, "633 nm": 6, "650 nm": 6}, "permittivity_at_633_nm": {"ε1": 1.8, "ε2": 1.0}, "dip_in_reflectance": {"wavelength_nm": 600, "reflectance_percent": 5}, "interband_ε2": {"0.5 eV": 7.6, "0.75 eV": 1.8, "1 eV": 4.4, "1.25 eV": 2.1, "1.5 eV": 1.2, "2 eV": 0.89, "3 eV": 1.5, "5 eV": 1.4}, "colour_CIELAB": {"L*": 29, "a*": 2, "b*": -9, "C*": 9}, "sunlight_absorbed_by_an_opaque_piece_percent": 81, "daylight_through_a_10_nm_film_percent": 91, "width_of_hyperbolic_range_eV": 0.58, "absorption_of_a_small_sphere_in_water_um2_per_um3": {"400 to 700 nm": 6.8, "700 to 1350 nm": 11}, "mean_interband_ε2_from_800_to_2500_nm": 2.9}, "structure": {"cell": {"a": 13.704, "b": 4.286, "c": 11.77, "beta": 128.37}, "sites": [["Fr", "4i", 0.4434, 0, 0.7179], ["Rb", "4i", 0.2582, 0, 0.88], ["Cu", "2a", 0, 0, 0], ["O", "4i", 0.09, 0, 0.9363]], "relaxed_in": "r²SCAN+rVV10", "starting_structure": "a guess, made by putting other elements into another crystal's structure, with its cell estimated from like compounds, by learned potentials and a fit to DFT's volumes"}, "ground_state": {"method": "r²SCAN+rVV10", "program": "dft", "energy_above_hull_meV_per_atom": 5, "magnetic_order": "none"}, "notes_on_the_results": {"notes": ["The free electrons' plasma energy is 1.49 eV (2.1 along b, 1.5 along a and 0.3 perpendicular to the ab plane). The plasmon is given for light polarised in the direction in which the crystal conducts best. With the transitions between bands, the lowest plasmon lies at 1.11 eV, where that polarisation's ε₁ rises through zero and ε₂, with the free electrons' part, is 0.70.", "Up to 8 eV, the mean ε₂ of the transitions between bands has local peaks of 8.0 at 0.5 eV, 5.4 at 1.1 eV and 2.7 at 4.0 eV. For light polarised in the direction in which the crystal conducts best, the ε₂ of the transitions between bands first reaches 1 at 2.94 eV. It stays under 1 from the plasmon up to 2.94 eV, which is a clear window of 1.84 eV.", "At 633 nm, by axis, ε is 1.3 + 0.96i at 58° from a, 1.9 + 1.7i at 20° from c and 2.2 + 0.38i along b. Depending on the polarisation, the reflectance runs from 2 to 12%, a contrast of 10 points.", "Between 0.5 and 5 eV, a small sphere of it in water absorbs with its most prominent peak at 0.79 eV, where its cross-section for each volume is 35 μm² per μm³ and ε is −3.4 + 0.93i for the polarisation that absorbs most. The sphere's plasmon needs ε₁ near −3.5 and a small ε₂.", "From 0.42 eV to 1.00 eV the crystal is hyperbolic: ε₁ is negative for one polarisation and positive for another, and in both larger in size than ε₂. The loss matters least at 0.62 eV, where ε is −7.6 + 1.8i along b and 7.3 + 0.40i perpendicular to the ab plane. Its lower end is set by the positive ε₁, and just beyond it ε is 8.7 + 9.0i at 51° from a. Its upper end is set by the positive ε₁, and just beyond it ε is 12 + 12i nearly perpendicular to the ab plane."]}, "run_times": {"this_property": ["r²SCAN+rVV10 single point with independent-particle optics (7 atoms, 225 k-points, 72 empty bands, k·p interpolation between the k-points): 14 min on 16 vCPUs (Intel Xeon)."]}}